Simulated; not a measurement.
{"title": "H₂O breaking the Ge–Ge back bond of (*Ge)₂GeF₂, on Ge(111), with one F on each top Ge atom (after 1 F₂)", "sort": "cleavage of a back bond", "process": "chemical etching, by neutral molecules or atoms in a vacuum, with no ions, light or solvent", "equation": "(*Ge)₂GeF₂ + H₂O(g) → (*Ge)GeF₂(OH) + *GeH", "notation": "A star marks an atom that is bound to the rest of the solid, a dot a dangling bond, and (g) one molecule or atom in the gas.", "surface": "Ge(111), with one F on each top Ge atom. It was made from the H-ended face, with F in place of each H. The surface had already been through (*Ge)₃GeF + F₂(g) → (*Ge)₂GeF₂ + *GeF. Each earlier step gave the lowest such product that a search found, whatever its barrier.", "molecules": ["H₂O, water"], "series": [{"series": "A molecule breaks one of a surface atom's bonds (the proton's relay: none; the surface: Ge(111), with one F on each top Ge atom; the site: 1; the bond: to *Ge (a back bond); the atom's end groups: F₂; the atom's bonds to the solid: 2; the earlier steps: 1 × F₂)", "what_changes": "the etchant", "here": "H₂O"}, {"series": "A molecule breaks one of a surface atom's bonds (the etchant: H₂O; the proton's relay: none; the atom's end groups: F₂; the atom's bonds to the solid: 2; the earlier steps: 1 × F₂; the kind of bond: one to the solid)", "what_changes": "the surface and its site", "here": "Ge(111), with one F on each top Ge atom; site 1; (*Ge)₂GeF₂; bond to *Ge (a back bond)"}, {"series": "A molecule breaks one of a surface atom's bonds (the etchant: H₂O; the proton's relay: none; the surface: Ge(111), with one F on each top Ge atom; the site: 1; the atom's end groups at first: F; the kind of bond: one to the solid; the earlier steps' gas: F₂)", "what_changes": "the number of earlier steps on that atom", "here": "1, (*Ge)₂GeF₂, bond to *Ge (a back bond)"}, {"series": "A molecule breaks one of a surface atom's bonds (the etchant: H₂O; the proton's relay: none; the surface: Ge(111), with one X on each top Ge atom; the site: 1; the bond: to *Ge (a back bond); the atom's end groups: X₂; the atom's bonds to the solid: 2; the earlier steps: 1 × X₂)", "what_changes": "the halogen X", "here": "F"}], "method": {"slab": "The slab was cut from the bulk crystal, with 3 bilayers and an H-capped back. The lowest bilayer and its H are held. For this record DFT relaxed all but the 27 held atoms of the slab's 74 (Ge₅₄H₉F₁₁), in a periodic cell of 12.00 by 12.00 Å at 120° (1.25 nm²) that is 25 Å high. The cell's sides and the held atoms' places were set beforehand, with our DFT code, another plane-wave PAW code.", "dft": "Plane-wave PAW DFT in VASP 6.6.1, with a cutoff of 500 eV, a 2×2 mesh of k-points shifted from Γ by 0.5 and 0.5 of a step, Gaussian smearing of 0.01 eV and a dipole correction. Each gas is one molecule in a box, at the same cutoff. The PAW datasets are VASP's F_GW_new, Ge_GW, Ge_d, H_GW and O_GW_new, whose projectors are applied in real space on slabs. Of an element's two, the one with the d shell as valence is for its atoms in the bonds that the search named, those that leave, those bound to N, O or F before the step, and a gas's. Structures were converged on r²SCAN+rVV10's own forces, to 0.03 eV/Å unless a doubt says otherwise, by our optimiser, in which a learned potential only chooses the next point. Each energy is then a single point from a fresh start, with its total moment held at a whole number. Where a closed shell on a slab had orbitals that polarise easily, or a narrow gap, a start with opposed moments was tried too, and a triplet if that won, if the gap was narrow or, in r²SCAN+rVV10, if one atom had filled and empty levels close together. A molecule with a small gap was tried at other total moments. Other methods began from r²SCAN+rVV10's moments, and on a slab kept an open shell's total. The lowest state is given, and that search can miss a lower one. The values in HSE06-D3(BJ), rev-vdW-DF2 and RPBE are such single points on r²SCAN+rVV10's structures, and not those methods' own minima or saddles. RPBE has no dispersion term, so can put a state that dispersion binds, as it does a large adsorbed molecule, far too high. Short launches in RPBE start each run, seed its spins, and print the charges of r²SCAN+rVV10's orbitals, which they then hold still. Their energies and forces, of which VASP can warn, aren't used. HSE06's exact exchange is on VASP's coarser grid (PRECFOCK = Fast), which by an estimate puts about 1% of such cases off by 0.02 to 0.05 eV, or over 10% of a small value.", "search": "Paths were searched with the potential PET-MAD (PET-MAD-S 1.6, learned from r²SCAN without spin), with D3(BJ) added. From 2 choices of reacting atoms it relaxed 98 poses with the bonds half made, tried to climb from 7 of them to saddles, and drove the bonds from 26 other starts, and found 1 path. One of the lowest paths was then tried in DFT. Each saddle has a negative curvature in DFT, and was followed down on both sides. A lower path, or another reaction altogether, may exist. Any barrier between the gas and the path's start wasn't searched for in DFT. Beside those counts, a second search from 23 new starts, with another learned potential, offered DFT one further path. The path that is given came from it. The lowest product was also sought by a second search, from new starts.", "clusters": "A value “on a cluster” is the slab's in HSE06-D3(BJ), plus the named method's less HSE06-D3(BJ)'s on H17F3Ge7O, which is cut from each structure around the reacting atoms, with H on its 15 cut bonds. A gas is its own cluster. Those runs are PySCF's, all-electron and scalar-relativistic (X2C), with density fitting and no counterpoise correction. The functionals are in x2c-TZVPPall with added diffuse functions, and the VV10 and rVV10 terms are evaluated on densities that were converged without them. Whatever the cluster leaves out, such as most of a molecule's binding by dispersion, stays the hybrid's. As a test of the cut, the change from r²SCAN+rVV10 to HSE06-D3(BJ) in the barrier differs by 0.03 eV between cluster and slab, or 3% of that value. In six steps of deposition, ωB97M-V's values on a cluster lay a mean 0.07 eV (6%) from its values on the whole slab in our DFT code, mostly binding more, and 0.19 eV (25%) for one adsorption.", "zero_point_terms": "They are harmonic, from the vibrations of 12 atoms at and around the reacting bonds, with all the others held. DFT's are from central differences of 0.03 Å, which soften the turning of an X–H, so that a free H₂'s or HF's reads up to about 200i cm⁻¹. "}, "known_errors": ["Where 17 saddles from the same search were set against experiments, mostly for small molecules on silicon and metals, r²SCAN+rVV10's energy from the gas was off by 0.38 eV on average (70% of their mean size), and too low in 16. Against seven measured activation energies of eliminations from silanes, halodisilanes and germanes in the gas, r²SCAN+rVV10 with zero-point terms was off by 0.18 eV on average (8%), and missed our mark on the changes between like reactions (0.28 eV off, or about 100% of their mean size). On those molecules ωB97M-V (7%) and CCSD(T) (5%) met our marks. The highest step of one atom's removal didn't predict the measured activation energies of eight whole etches of Si and SiO₂, and missed our mark. Three of those, all by halogens or their atoms, had a stage for which no path to a stable product was found, and the other five were off by 0.8 eV on average (about 80%). These checks, and any counts of repeated searches, are from calculations in our DFT code, another code. The quickest 26 of 28 steps that were searched afresh in both codes had the same sort of outcome, though in one a search found only a part of the path. Their r²SCAN+rVV10 barriers and other energies differed by a mean 0.018 eV (under 2%), and by at most 0.05 eV but for two reaction energies (0.13 and 0.28 eV), whose searches probably found different products. The other 2 weren't compared.", "In a random 44 steps with a whole barrier, a harder search from another seed moved that by a mean 0.04 eV (3%), and lowered no highest saddle by over 0.05 eV, but in two it found only a barrier 0.3 or 0.5 eV (5 or 48%) higher. Of eight with a partial or stray path, it lowered one by 1.05 eV (75% of those barriers' mean). Of 11 with no barrier, it gave a saddle in one. ", "Energies are electronic ones, extrapolated to no smearing, with no zero-point, thermal or entropy terms and no spin–orbit coupling. They hold for this slab and coverage, and the slab's size wasn't varied for this case.", "A surface that earlier steps prepared may not be in its lowest form. "], "doubts": ["In the surface before the step F74 lies 1.8 Å under Ge46, where it may not get directly from the gas."], "reacting_bonds": {"mechanism_searched": "The reacting Ge atom gains OH, and the Ge atom from which it parts gains H.", "site_and_mechanism": "directly", "bonds_to_form": ["Ge46–O75", "Ge37–H76"], "bonds_to_break": ["O75–H76", "Ge46–Ge37"]}, "outcome": "One saddle was found on the path.", "values": [{"quantity": "barrier", "definition": "The energy of the saddle less that of intermediate 1.", "eV": {"r²SCAN+rVV10": 1.22, "HSE06-D3(BJ)": 1.29, "rev-vdW-DF2": 1.21, "RPBE": 1.17, "ωB97M-V on a cluster": 1.32}, "agreement": "The slab's 3 methods with dispersion span 0.08 eV, or 7% of r²SCAN+rVV10's value.", "zero_point_term_to_add_eV": {"r²SCAN+rVV10": -0.17}}, {"quantity": "saddle's energy from the gas", "definition": "The energy of the saddle less that of the reactants apart. It's negative where the saddle lies below the gas's level.", "eV": {"r²SCAN+rVV10": 0.57, "HSE06-D3(BJ)": 0.81, "rev-vdW-DF2": 0.63, "RPBE": 1.09, "ωB97M-V on a cluster": 0.85}, "agreement": "The slab's 3 methods with dispersion agree on the sign, and span 0.24 eV, or 42% of r²SCAN+rVV10's value. RPBE, without dispersion, has the same sign as r²SCAN+rVV10.", "zero_point_term_to_add_eV": {"r²SCAN+rVV10": -0.06}}, {"quantity": "reverse barrier", "definition": "The energy of the saddle less that of the path's end.", "eV": {"r²SCAN+rVV10": 0.43, "HSE06-D3(BJ)": 0.52, "rev-vdW-DF2": 0.37, "RPBE": 0.43, "ωB97M-V on a cluster": 0.69}, "agreement": "The slab's 3 methods with dispersion span 0.15 eV, or 35% of r²SCAN+rVV10's value.", "zero_point_term_to_add_eV": {"r²SCAN+rVV10": -0.06}}, {"quantity": "adsorption energy", "definition": "The energy of intermediate 1 less that of the reactants apart. It's negative where the gas binds, before it reacts. Only places near the reacting sites were searched.", "eV": {"r²SCAN+rVV10": -0.65, "HSE06-D3(BJ)": -0.48, "rev-vdW-DF2": -0.58, "RPBE": -0.08, "ωB97M-V on a cluster": -0.47}, "agreement": "The slab's 3 methods with dispersion agree on the sign, and span 0.17 eV, or 26% of r²SCAN+rVV10's value. RPBE, without dispersion, has the same sign as r²SCAN+rVV10.", "zero_point_term_to_add_eV": {"r²SCAN+rVV10": 0.11}}, {"quantity": "reaction energy", "definition": "The energy of the path's end less that of the reactants apart. It's negative where the step releases energy. The product is the minimum in which this path ends, and may not be the lowest.", "eV": {"r²SCAN+rVV10": 0.14, "HSE06-D3(BJ)": 0.29, "rev-vdW-DF2": 0.26, "RPBE": 0.66, "ωB97M-V on a cluster": 0.17}, "agreement": "The slab's 3 methods with dispersion agree on the sign, and span 0.15 eV, or 107% of r²SCAN+rVV10's value. RPBE, without dispersion, has the same sign as r²SCAN+rVV10.", "zero_point_term_to_add_eV": {"r²SCAN+rVV10": 0.01}}, {"quantity": "reaction energy to the lowest product found", "definition": "The same equation's energy, to the lowest product of a separate search over sites and conformers, which a learned potential proposed and DFT relaxed. No path to that product was calculated. This case's series take this value. Its route or site: directly. In it Ge40 is bonded to H76, Ge49, Ge50 and Ge31; Ge46 is bonded to F73, F64, O75 and Ge37; O75 is bonded to H77 and Ge46; H76 is bonded to Ge40.", "eV": {"r²SCAN+rVV10": 0.01, "HSE06-D3(BJ)": 0.17, "rev-vdW-DF2": 0.13, "RPBE": 0.55}, "agreement": "The slab's 3 methods with dispersion agree on the sign, and span 0.16 eV."}], "rate_constants": {"about": "log₁₀ of rates in s⁻¹ over one saddle at one site, by harmonic transition-state theory. Each takes its method's energies, and r²SCAN+rVV10's quantum vibrations of the atoms that the zero-point terms cover, with those under 50 cm⁻¹ raised to that. The spread is that of the methods with dispersion. It isn't the whole error, since tunnelling, other paths, anharmonic motion and the other atoms' entropy are left out. None is given where a barrier is too low for the theory, or from a molecule that the method binds by under 3kT. They haven't been checked against measurements, and aren't rates of growth or etching.", "tables": [{"of": "From the gas over the saddle. It's for a free site and an ideal gas at 1 Torr, and holds while adsorbed molecules mostly desorb again. None is given where they would mostly fill the site.", "rates": [{"celsius": 25, "log10_per_second": {"r²SCAN+rVV10": -6.1, "HSE06-D3(BJ)": -10.2, "rev-vdW-DF2": -7.1, "RPBE": -14.9, "ωB97M-V on a cluster": -10.8}, "spread_in_decades": 4.7}, {"celsius": 250, "log10_per_second": {"r²SCAN+rVV10": -2.5, "HSE06-D3(BJ)": -4.9, "rev-vdW-DF2": -3.1, "RPBE": -7.5, "ωB97M-V on a cluster": -5.2}, "spread_in_decades": 2.7}, {"celsius": 600, "log10_per_second": {"r²SCAN+rVV10": -0.5, "HSE06-D3(BJ)": -1.9, "rev-vdW-DF2": -0.8, "RPBE": -3.5, "ωB97M-V on a cluster": -2.1}, "spread_in_decades": 1.6}]}, {"of": "From intermediate 1 over the saddle. The molecule can desorb instead, so this doesn't rank gases by how readily they react.", "rates": [{"celsius": 25, "log10_per_second": {"r²SCAN+rVV10": -5.4, "HSE06-D3(BJ)": -6.5, "rev-vdW-DF2": -5.2, "RPBE": null, "ωB97M-V on a cluster": -7.0}, "spread_in_decades": 1.8}, {"celsius": 250, "log10_per_second": {"r²SCAN+rVV10": 2.3, "HSE06-D3(BJ)": 1.7, "rev-vdW-DF2": 2.4, "RPBE": null, "ωB97M-V on a cluster": 1.4}, "spread_in_decades": 1.0}, {"celsius": 600, "log10_per_second": {"r²SCAN+rVV10": 6.5, "HSE06-D3(BJ)": 6.1, "rev-vdW-DF2": 6.5, "RPBE": null, "ωB97M-V on a cluster": 5.9}, "spread_in_decades": 0.6}]}, {"of": "Backwards from the path's end over the saddle.", "rates": [{"celsius": 25, "log10_per_second": {"r²SCAN+rVV10": 6.1, "HSE06-D3(BJ)": 4.6, "rev-vdW-DF2": 7.2, "RPBE": 6.2, "ωB97M-V on a cluster": 1.9}, "spread_in_decades": 5.3}, {"celsius": 250, "log10_per_second": {"r²SCAN+rVV10": 8.9, "HSE06-D3(BJ)": 8.0, "rev-vdW-DF2": 9.5, "RPBE": 8.9, "ωB97M-V on a cluster": 6.4}, "spread_in_decades": 3.1}, {"celsius": 600, "log10_per_second": {"r²SCAN+rVV10": 10.3, "HSE06-D3(BJ)": 9.8, "rev-vdW-DF2": 10.7, "RPBE": 10.4, "ωB97M-V on a cluster": 8.9}, "spread_in_decades": 1.8}]}]}, "notes": ["Where two minima follow each other on the path, the saddle between them wasn't located. They can differ in conformation or in bonding."], "states": {"about": "All of these are r²SCAN+rVV10's, unless a key names another method. An atom's number is its place in the cell, and a bonded neighbour is any atom within about 1.3 times the sum of the covalent radii, which at a saddle can be a mere contact. Energies count from the surface before the step, with any arriving gas far away. An imaginary wavenumber is from DFT's curvature along a direction that the optimiser's model gave, so its size is roughly a lower limit. Stiff vibrations are the harmonic ones above 1300 cm⁻¹, of the atoms around the reacting bonds alone. A slab's gap and edges are those of the whole thin slab at its k-points, surface states and underside included, so they aren't the material's own. Those points omit Γ, so they can overstate even the slab's gap, and serve only to compare states. Where a molecule has no bound empty level, its LUMO is a state of its box. The dipole is the whole cell's, and is positive where its positive end is on top. Bader's charges are left out where their basins were doubtful, and on a slab with covalent bonds between like atoms, where their signs can mislead. Hirshfeld's are on another scale, and are usually several times smaller. ", "in_order": [{"state": "the surface before the step", "is": "a minimum", "lengths_Å": {"Ge46–Ge37": 2.43}, "bonded_neighbours_Å": {"Ge37": "Ge52 2.42, Ge47 2.42, Ge46 2.43, Ge28 2.49", "Ge46": "F64 1.74, F73 1.76, F74 2.31, Ge37 2.43, Ge40 2.43"}, "hirshfeld_charges_e": {"Ge37": 0.01, "Ge46": 0.36}, "gap_eV": {"r²SCAN+rVV10": 1.49, "HSE06-D3(BJ)": 1.84}, "band_edges_from_the_vacuum_eV": {"r²SCAN+rVV10": {"highest_filled": -7.59, "lowest_empty": -6.09}, "HSE06-D3(BJ)": {"highest_filled": -7.89, "lowest_empty": -6.05}}, "dipole_e_Å": -2.0}, {"state": "the arriving gas", "is": "a molecule of H₂O", "lengths_Å": {"O75–H76": 0.96}, "stiff_vibrations_per_cm": [1629, 3778, 3882], "bonded_neighbours_Å": {"O75": "H76 0.96, H77 0.96", "H76": "O75 0.96"}, "hirshfeld_charges_e": {"O75": -0.31, "H76": 0.15}, "homo_lumo_gap_eV": {"r²SCAN+rVV10": 7.19, "HSE06-D3(BJ)": 7.95}}, {"state": "the path's start", "is": "a minimum", "energy_eV": -0.62, "lengths_Å": {"Ge46–O75": 2.81, "Ge37–H76": 3.4, "O75–H76": 0.97, "Ge46–Ge37": 2.43}}, {"state": "intermediate 1", "is": "a minimum", "energy_eV": -0.65, "lengths_Å": {"Ge46–O75": 2.15, "Ge37–H76": 3.2, "O75–H76": 0.98, "Ge46–Ge37": 2.47}, "stiff_vibrations_per_cm": [1627, 3494, 3680], "bonded_neighbours_Å": {"Ge37": "Ge47 2.42, Ge52 2.42, Ge46 2.47, Ge28 2.48", "Ge46": "F73 1.75, F64 1.76, O75 2.15, Ge37 2.47, Ge40 2.52", "O75": "H77 0.97, H76 0.98, Ge46 2.15", "H76": "O75 0.98"}, "hirshfeld_charges_e": {"Ge37": 0.01, "Ge46": 0.39, "O75": -0.19, "H76": 0.14}, "gap_eV": {"r²SCAN+rVV10": 1.47, "HSE06-D3(BJ)": 1.81}, "dipole_e_Å": -1.62}, {"state": "the saddle", "is": "a saddle", "energy_eV": 0.57, "lengths_Å": {"Ge46–O75": 1.84, "Ge37–H76": 1.69, "O75–H76": 1.32, "Ge46–Ge37": 3.84}, "angles_deg": {"H76–O75–Ge46": 101, "Ge37–Ge46–O75": 50, "O75–H76–Ge37": 170, "Ge46–Ge37–H76": 27}, "imaginary_wavenumber_per_cm": 682, "stiff_vibrations_per_cm": [3674], "bonded_neighbours_Å": {"Ge37": "H76 1.69, Ge52 2.40, Ge47 2.40, Ge28 2.41", "Ge46": "F64 1.71, F73 1.74, O75 1.84, Ge40 2.49", "O75": "H77 0.97, Ge46 1.84", "H76": "Ge37 1.69"}, "hirshfeld_charges_e": {"Ge37": -0.04, "Ge46": 0.5, "O75": -0.19, "H76": 0.01}, "gap_eV": {"r²SCAN+rVV10": 1.41, "HSE06-D3(BJ)": 1.8}, "dipole_e_Å": -1.72}, {"state": "the path's end", "is": "a minimum", "energy_eV": 0.14, "lengths_Å": {"Ge46–O75": 1.77, "Ge37–H76": 1.5, "O75–H76": 2.37, "Ge46–Ge37": 3.8}, "stiff_vibrations_per_cm": [2302, 3731], "bonded_neighbours_Å": {"Ge37": "H76 1.50, Ge47 2.39, Ge28 2.40, Ge52 2.40", "Ge46": "F64 1.72, F73 1.75, O75 1.77, Ge40 2.48", "O75": "H77 0.97, Ge46 1.77", "H76": "Ge37 1.50"}, "hirshfeld_charges_e": {"Ge37": 0.03, "Ge46": 0.5, "O75": -0.28, "H76": -0.07}, "gap_eV": {"r²SCAN+rVV10": 1.48, "HSE06-D3(BJ)": 1.84}, "dipole_e_Å": -1.82}]}, "structures": {"about": "Positions in Å of the reacting groups and the atoms that hold them, with the vacuum along +z. The minima and saddles are r²SCAN+rVV10's. The slab is periodic in its plane, so two bonded atoms may be printed a cell apart.", "the path's start": "Ge28 2.03 8.08 11.79; Ge37 1.94 8.23 14.32; Ge40 6.03 8.23 14.18; Ge46 4.02 7.68 15.45; Ge47 1.95 10.59 14.86; Ge52 -0.08 6.99 14.84; F64 4.28 8.82 16.75; F73 4.10 6.11 16.20; F74 3.95 6.27 13.60; O75 1.81 8.06 17.14; H76 1.01 7.71 17.55; H77 2.10 8.81 17.67", "the saddle": "Ge28 2.03 8.06 11.60; Ge37 2.14 8.07 14.01; Ge40 6.12 8.30 14.26; Ge46 5.12 7.32 16.32; Ge47 2.05 10.34 14.74; Ge52 0.04 7.14 14.71; F64 5.35 8.03 17.86; F73 5.81 5.72 16.46; F74 4.51 6.20 14.08; O75 3.35 6.82 16.45; H76 2.88 7.28 15.31; H77 2.87 7.25 17.18", "the path's end": "Ge28 1.95 8.12 11.52; Ge37 2.04 8.13 13.91; Ge40 6.12 8.27 14.33; Ge46 4.92 7.26 16.25; Ge47 2.15 10.36 14.77; Ge52 0.12 7.01 14.80; F64 5.21 8.11 17.71; F73 5.78 5.76 16.47; F74 4.74 6.06 14.04; O75 3.21 6.78 16.32; H76 3.36 7.42 14.05; H77 2.86 6.88 17.22"}, "run_times": ["search for the lowest product with the learned potential PET-MAD and D3(BJ), 2 runs (74 to 77 atoms): 149 to 241 s each on 16 vCPUs (AMD EPYC).", "relaxations with the learned potential PET-MAD and D3(BJ) (74 atoms): 149 s on 8 vCPUs (AMD EPYC).", "search for the step's paths with the learned potential PET-MAD and D3(BJ) (77 atoms): 4,260 s on 16 vCPUs (Intel Xeon).", "starts for a second search with the learned potential PET-MAD and D3(BJ) (77 atoms): 135 s on 8 vCPUs (Intel Xeon).", "searches for saddles and their ends with a learned potential, and not DFT (77 atoms): 60 s on one shared H100.", "single points on a second search's paths with the learned potential PET-MAD and D3(BJ) (77 atoms): 34 s on 4 vCPUs (Intel Xeon).", "first guesses at the step's saddles with the learned potential PET-MAD and D3(BJ) (77 atoms): 196 s on 16 vCPUs (AMD EPYC).", "relaxations with a learned potential, and not DFT (77 atoms): 31 s on one shared H100.", "checks of the proposed structures with the learned potential PET-MAD and D3(BJ) (77 atoms): 12 s on 8 vCPUs (AMD EPYC).", "single points of a molecule or a capped cluster in HSE06-D3(BJ), ωB97M-V, r²SCAN+rVV10, in a triple-zeta basis, in PySCF, 4 runs (25 to 28 atoms): 310 to 354 s each on 16 vCPUs (AMD EPYC, Intel Xeon).", "single points of a molecule or a capped cluster in HSE06-D3(BJ), ωB97M-V, r²SCAN+rVV10, in a triple-zeta basis, in PySCF (3 atoms): 12 s on 8 vCPUs (AMD EPYC)."]}